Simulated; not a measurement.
{"formula": "CaAuSi2", "space_group": "P2_1/m", "property": "electric field gradients and quadrupole couplings", "method": {"name": "r²SCAN", "program": "dft", "known_error": "These runs use's own PAW data, which differ from the ground state's."}, "notes": ["The gradients are for atoms at rest. Vzz is the tensor's principal value of largest size. A coupling is the size of eQVzz/h, for the isotope's tabulated quadrupole moment Q (Stone, IAEA, INDC(NDS)-0833, 2021). A site's number counts its element's sites in the structure's order.", "Spin–orbit coupling is left out, which can move the gradients at and beside Au. In our tests it moved some heavy elements' by next to nothing, and Bi's in Bi₂Se₃ by over half."], "caution": "Some of these results are doubtful; see the notes after them.", "structure": {"cell": {"a": 4.35, "b": 3.879, "c": 9.406, "beta": 99.13}, "sites": [["Ca", "2e", 0.063, 0.25, 0.1947], ["Au", "2e", 0.4153, 0.25, 0.6696], ["Si", "2e", 0.4647, 0.25, 0.9306], ["Si", "2e", 0.8308, 0.25, 0.5131]], "relaxed_in": "r²SCAN", "starting_structure": "a calculated one from the Alexandria database"}, "values": {"sites": {"Ca": {"Vzz_1e21_V_per_m2": 0.93, "asymmetry": 0.54, "isotope": "43Ca", "quadrupole_coupling_size_MHz": 0.921, "highest_NQR_line_MHz": 0.191}, "Au": {"Vzz_1e21_V_per_m2": 23.5, "asymmetry": 0.94, "Vzz_axis": "along b", "isotope": "197Au", "quadrupole_coupling_size_MHz": 311, "highest_NQR_line_MHz": 177}, "Si1": {"Vzz_1e21_V_per_m2": 1.19, "asymmetry": 0.65}, "Si2": {"Vzz_1e21_V_per_m2": -3.22, "asymmetry": 0.71}}}, "ground_state": {"method": "r²SCAN", "program": "dft", "energy_above_hull_meV_per_atom": 62, "magnetic_order": "none"}, "notes_on_the_results": {"notes": ["By Löwdin's projections in the DFT code, Au's d orbitals hold 9.57 electrons, and dxy + dx²−y² − (dxz + dyz)/2 − dz² is −0.03, with z along the axis of Vzz. These counts move charge from anions to cations, so they compare only between sites with like neighbours, and to about 0.03 electron. A positive imbalance makes Vzz more positive, but uneven p orbitals, which aren't counted, often outweigh it.", "The gradient at Au is less sure than the known error says. Those of linear gold(I) were 11 to 38% too small, and those of square-planar gold(III) up to 1.9 mm/s off, most of all where the measured one is near zero.", "At Ca, Si1 and Si2, a coarser mesh of k-points may change the gradient by up to a quarter, or by 0.04 × 10²¹ V/m² where it is small.", "Where the asymmetry is near 1, Vzz's sign and axis say little."]}, "run_times": {"this_property": ["r²SCAN single point with electric field gradients (8 atoms, 2,464 k-points): 3.1 min on 4 vCPUs (Intel Xeon).", "r²SCAN single point with electric field gradients on a coarser k-mesh as a check (8 atoms, 1,200 k-points): 53 s on 4 vCPUs (Intel Xeon).", "r²SCAN single point (8 atoms, 576 k-points): 11 s on 16 vCPUs (AMD EPYC).", "Together these used 19 vCPU-minutes."]}}